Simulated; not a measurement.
{"formula": "Ba3CrN3", "space_group": "Cmcm", "property": "electric field gradients and quadrupole couplings", "method": {"name": "r²SCAN", "program": "dft", "known_error": "In our tests on 74 crystals, none a known magnet or with a U, 83 quadrupole couplings lay typically 10% from the measured ones, but small ones can be far off, and in four salts with nearly degenerate d orbitals Fe's Mössbauer splittings were mostly 1.6 to 3 times too large."}, "notes": ["The gradients are for atoms at rest. Vzz is the tensor's principal value of largest size. A coupling is the size of eQVzz/h, for the isotope's tabulated quadrupole moment Q (Stone, IAEA, INDC(NDS)-0833, 2021). A site's number counts its element's sites in the structure's order.", "The gradients are those of the magnetic state, whose order, uneven filling of the orbitals or slight distortion can give a site a gradient or an asymmetry that the structure's symmetry forbids. Where it makes a site's atoms differ, the largest is given. An NQR line leaves out the hyperfine field of that order, which would split it."], "caution": "Some of these results are doubtful; see the notes after them.", "structure": {"cell": {"a": 9.045, "b": 11.136, "c": 5.839}, "sites": [["Ba", "4c", 0, 0.1105, 0.25], ["Ba", "8g", 0.1999, 0.3823, 0.25], ["Cr", "4c", 0, 0.7067, 0.25], ["N", "4c", 0, 0.8659, 0.25], ["N", "8g", 0.1718, 0.6375, 0.25]], "relaxed_in": "r²SCAN", "starting_structure": "a guess, made by putting other elements into another crystal's structure, and relaxing or resizing it with learned potentials"}, "values": {"sites": {"Ba1": {"Vzz_1e21_V_per_m2": -14.2, "asymmetry": 0.65, "isotope": "137Ba", "quadrupole_coupling_size_MHz": 80.8, "highest_NQR_line_MHz": 43.2}, "Ba2": {"Vzz_1e21_V_per_m2": 16.1, "asymmetry": 0.12, "isotope": "137Ba", "quadrupole_coupling_size_MHz": 91.7, "highest_NQR_line_MHz": 46.0}, "Cr": {"Vzz_1e21_V_per_m2": 10.0, "asymmetry": 0.39, "isotope": "53Cr", "quadrupole_coupling_size_MHz": 36.4, "highest_NQR_line_MHz": 18.7}, "N1": {"Vzz_1e21_V_per_m2": 3.01, "asymmetry": 0.24, "Vzz_axis": "along c", "isotope": "14N", "quadrupole_coupling_size_MHz": 1.49, "highest_NQR_line_MHz": 1.21}, "N2": {"Vzz_1e21_V_per_m2": 3.43, "asymmetry": 0.87, "Vzz_axis": "along c", "isotope": "14N", "quadrupole_coupling_size_MHz": 1.7, "highest_NQR_line_MHz": 1.64}}}, "ground_state": {"method": "r²SCAN", "program": "dft", "energy_above_hull_meV_per_atom": 125, "magnetic_order": "antiferromagnetic", "kind_of_order_is_decided_in_this_method": false}, "notes_on_the_results": {"notes": ["By Löwdin's projections, N1's p orbital along the axis of Vzz holds 1.30 electrons, and the two across it 1.39 each on average; N2's p orbital along the axis of Vzz holds 1.28 electrons, and the two across it 1.40 each on average. These counts move charge from anions to cations, so they compare only between sites with like neighbours, and to about 0.03 electron. In our tests an imbalance of under 0.2 electron followed the gradient poorly.", "At Ba1, Ba2 and Cr, a coarser mesh of k-points may change the gradient by up to a quarter, or by 0.04 × 10²¹ V/m² where it is small.", "Where the asymmetry is near 1, Vzz's sign and axis say little.", "The remaining notes are on the crystal's structure and ground state.", "The crystal lies 125 meV per atom above another structure of this formula, one from the Materials Project in space group P6_3/m.", "The magnetic order is undecided, since the lowest states are too close to rank with confidence. DFT often gives a metal weak moments that the real one lacks, so this one's may not be real."]}, "run_times": {"this_property": ["r²SCAN single point with electric field gradients, 2 runs (28 atoms, spin-polarised): 34 s (96 k-points) and 92 s (192 k-points) on 16 vCPUs.", "r²SCAN single point (28 atoms, 144 k-points, spin-polarised): 87 s on 16 vCPUs (Intel Xeon).", "Together these used 57 vCPU-minutes."]}}